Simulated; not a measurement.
{"material": "amorphous HfSiO₄", "defect": "Ti in place of Si", "method": "These results are calculated by density functional theory, in the hybrid HSE06 unless a key names another functional. The film is modelled by 6 periodic cells, with no surface, which were chosen from 8 for a low energy, a wide gap and few dangling bonds. First the learned potential PET-MAD-S 1.6 quenched them from the melt at about 70 K/ps, with springs to keep hot anions from pairing. r²SCAN then aged each by keeping whichever of over 100 local disturbances lowered it, and r²SCAN+rVV10 relaxed it to zero stress. Plain r²SCAN then relaxed its atoms once more. Each site is a random Si atom of a cell. The film only relaxes about the defect, and isn't melted or annealed with it, so an impurity that was there during growth may be bonded otherwise. Our plane-wave PAW DFT code relaxed each charge at fixed volume and spin, first in r²SCAN (500 eV) from distorted starts and from the neighbouring charges' structures, and then in HSE06 (450 eV) from the best of those, at Γ. Spin–orbit coupling and zero-point motion are left out. Charged cells have Kumagai and Oba's correction, and vertical levels that of Gake et al., both in our own code, with the film's dielectric constants from perturbation theory in r²SCAN, at Γ in one to three of its cells.", "known_error": "In our tests, mostly on vacancies, H and main-group guests in oxides and nitrides, a site's thermodynamic level in HSE06 moved by 0.05 eV in VASP at the same structures (root mean square), by 0.2 in a cell four times as large, and by 0.2 with 60% more starts, which moved a mean of six sites by 0.1. Most hardly moved, and a few by 1 eV or more. Those starts moved HSE06's vertical levels by 0.4 eV, and formation energies in both HSE06 and r²SCAN by 0.2, apart from two sites in Si₃N₄. Where we compared them, HSE06's gaps of such cells lay from about 1.5 eV under measured ones (SiO₂ and AlN) to about 1 over (Nb₂O₅), so whether a level near an edge is in a real film's gap isn't settled.", "check_against_measurements": "In HSE06, eleven vertical levels in amorphous oxides were 0.9 eV from measured absorption, photoemission and detrapping energies (root mean square), which misses our bar of 0.6, though an absorption also has the attraction that these leave out. The error in a change was 1.2 eV, against 2.1 for predicting none. HSE06's thermodynamic levels in two silicate glasses failed against redox potentials in melts: under 80% of pairs were in order, and changes were worse than predicting none. A melt compensates each charge and these cells don't, and the errors follow the defect's charge, by about 1 eV for each unit.", "definitions": "A level is the Fermi level at which two relaxed charges are equal in energy, whatever barrier lies between them. A vertical level keeps the atoms of its first charge, and has no attraction between electron and hole. Each method's edges are its own highest filled and lowest empty levels of the same cell with nothing added. They can be tail states, and they and the film's own traps can lie on the miscoordinated atoms that a fast quench leaves. U is the level at which a charge gains an electron less that at which it loses one. It is given only at sites where every carrier is on or beside the defect, and the spin on the Ti changes in both steps with no bond between anions made or broken, so its mean needn't be the difference of the mean levels. A carrier counts as spread if under about half of it lies in a sphere of 15 atoms' volume. So small a cell can't hold a shallow, hydrogen-like state. A state with no unpaired electron is spin-restricted. Each method has its own state of each charge, which is the lowest that it found, except that one with a spread carrier has to be 0.7 eV lower to count, and one with a carrier trapped elsewhere 0.5 eV. Charges that weren't tried can be lower, as the film itself can trap further carriers. A bond is any contact within 0.45 Å of the covalent radii's sum that no third atom bridges at over 80°. Formation energies have the Fermi level at the method's own valence edge, and exchange atoms with ω-Ti and Si. They leave out what the glass itself gained, where undoing the defect shows a gain. If the Ti held all the change, its formal valence would be the charge plus 4. An atom's spin or share is that in its Voronoi cell.", "charges_tried": ["+1", "0", "−1", "−2"], "site": "6 of 6", "place_angstrom": [0.71, 7.64, 7.78], "bonds_of_the_Si_that_was_there_in_r2scan": "O at 1.59, O at 1.61, O at 1.61, O at 1.62 Å", "the_host_cells_atoms_by_number_of_bonds_in_r2scan": {"Hf": {"5": 3, "6": 12, "7": 3}, "O": {"2": 36, "3": 36}, "Si": {"4": 18}}, "structure_before_relaxing_made_from_the_r2scan_host": {"lattice_angstrom": [[11.503, -0.005, 0.246], [-0.005, 11.708, -0.087], [0.246, -0.087, 11.244]], "positions_angstrom": {"Hf1": [4.73, 9.12, 5.4], "Hf2": [11.22, 11.03, 1.56], "Hf3": [3.26, 10.63, 8.06], "Hf4": [6.1, 2.56, 10.02], "Hf5": [11.15, 4.14, 5.41], "Hf6": [0.31, 0.24, 9.45], "Hf7": [7.0, 9.18, 3.42], "Hf8": [7.96, 3.81, 1.02], "Hf9": [5.01, 0.48, 4.88], "Hf10": [8.44, 10.36, 5.98], "Hf11": [10.75, 2.57, 1.66], "Hf12": [3.76, 6.9, 3.51], "Hf13": [0.2, 5.58, 2.58], "Hf14": [6.19, 4.19, 4.73], "Hf15": [1.15, 3.53, 7.86], "Hf16": [9.31, 4.44, 9.1], "Hf17": [8.78, 1.14, 3.91], "Hf18": [2.84, 3.65, 4.81], "O19": [5.08, 11.12, 8.54], "O20": [7.39, 2.62, 5.31], "O21": [8.07, 10.08, 10.47], "O22": [9.92, 3.2, 11.4], "O23": [4.56, 1.51, 2.3], "O24": [4.51, 2.45, 4.93], "O25": [8.38, 10.76, 4.04], "O26": [1.13, 10.72, 4.95], "O27": [1.14, 11.14, 7.56], "O28": [5.47, 7.88, 3.83], "O29": [8.85, 7.53, 6.06], "O30": [4.18, 7.17, 1.52], "O31": [2.45, 2.82, 10.64], "O32": [10.13, 10.99, 9.15], "O33": [10.37, 10.15, 6.42], "O34": [10.85, 6.95, 7.58], "O35": [1.98, 6.53, 2.33], "O36": [0.61, 4.25, 0.92], "O37": [5.68, 4.45, 6.58], "O38": [0.27, 2.0, 8.65], "O39": [9.81, 2.66, 5.28], "O40": [4.0, 8.75, 7.37], "O41": [4.64, 1.43, 10.72], "O42": [2.02, 6.72, 7.61], "O43": [6.63, 2.12, 0.71], "O44": [2.31, 2.56, 3.18], "O45": [0.53, 8.11, 9.31], "O46": [8.84, 2.58, 2.45], "O47": [6.76, 9.24, 5.72], "O48": [8.51, 5.93, 8.13], "O49": [2.34, 0.88, 1.07], "O50": [6.34, 3.58, 2.67], "O51": [1.36, 5.11, 4.4], "O52": [9.48, 10.23, 1.32], "O53": [10.56, 0.79, 2.93], "O54": [6.78, 1.02, 3.3], "O55": [6.97, 9.44, 1.51], "O56": [10.72, 6.71, 1.57], "O57": [3.85, 10.98, 6.02], "O58": [3.78, 7.14, 5.62], "O59": [7.65, 5.52, 4.67], "O60": [10.01, 5.72, 10.44], "O61": [7.64, 3.94, 10.27], "O62": [2.98, 5.41, 11.24], "O63": [4.44, 6.16, 8.07], "O64": [8.8, 0.68, 6.1], "O65": [1.87, 8.01, 0.22], "O66": [6.29, 0.24, 6.39], "O67": [1.07, 8.8, 6.71], "O68": [2.98, 0.01, 3.55], "O69": [2.47, 0.39, 9.62], "O70": [3.12, 4.03, 7.05], "O71": [11.27, 0.98, 0.4], "O72": [0.74, 10.19, 10.8], "O73": [3.01, 9.03, 3.99], "O74": [6.84, 1.36, 8.74], "O75": [4.89, 3.74, 9.03], "O76": [7.73, 10.74, 7.99], "O77": [4.26, 5.01, 4.05], "O78": [1.16, 2.95, 5.82], "O79": [8.34, 5.67, 1.42], "O80": [8.46, 7.83, 3.58], "O81": [10.28, 5.95, 4.47], "O82": [1.17, 4.69, 9.47], "O83": [10.96, 4.36, 7.49], "O84": [5.42, 10.47, 3.91], "O85": [8.8, 7.98, 0.19], "O86": [8.98, 8.61, 8.41], "O87": [11.08, 3.72, 3.33], "O88": [8.7, 2.96, 7.78], "O89": [1.09, 10.15, 2.43], "O90": [2.82, 9.36, 9.46], "Si91": [2.98, 1.28, 2.51], "Si92": [8.6, 2.3, 6.36], "Si93": [3.53, 7.18, 7.22], "Si94": [1.56, 8.88, 10.3], "Si95": [0.46, 10.25, 6.33], "Si96": [6.07, 2.03, 2.23], "Si97": [6.41, 0.03, 7.99], "Si98": [2.75, 6.85, 0.89], "Si99": [9.26, 7.24, 7.6], "Si100": [3.07, 1.34, 10.81], "Si101": [1.84, 4.31, 10.87], "Si102": [9.43, 6.55, 0.59], "Si103": [4.55, 4.57, 7.71], "Si104": [8.79, 6.67, 4.64], "Si105": [8.82, 10.08, 9.07], "Si106": [8.27, 9.43, 0.6], "Si107": [2.06, 10.32, 3.7], "Ti108": [0.71, 7.64, 7.78]}}, "gap_in_hse06_ev": 5.85, "gap_in_r2scan_ev": 4.68, "levels": [{"charges": "+1/0", "above_valence_edge_in_hse06_ev": 0.59, "below_conduction_edge_in_hse06_ev": 5.27, "above_valence_edge_in_r2scan_ev": -0.03, "notes_on_hse06": ["Here the spin changes on the atoms beside the Ti, and hardly on the Ti itself."]}, {"charges": "0/−1", "above_valence_edge_in_hse06_ev": 4.73, "below_conduction_edge_in_hse06_ev": 1.13, "above_valence_edge_in_r2scan_ev": 4.22}, {"charges": "−1/−2", "above_valence_edge_in_hse06_ev": 4.75, "below_conduction_edge_in_hse06_ev": 1.1, "above_valence_edge_in_r2scan_ev": 3.57}], "vertical_levels": [{"from_charge": "+1", "to_charge": "0", "above_valence_edge_in_hse06_ev": 2.89, "below_conduction_edge_in_hse06_ev": 2.97}, {"from_charge": "0", "to_charge": "−1", "above_valence_edge_in_hse06_ev": 6.01, "below_conduction_edge_in_hse06_ev": -0.16, "notes_on_hse06": ["Here it lies within the conduction band."]}, {"from_charge": "−1", "to_charge": "0", "above_valence_edge_in_hse06_ev": 3.4, "below_conduction_edge_in_hse06_ev": 2.46}, {"from_charge": "−2", "to_charge": "−1", "above_valence_edge_in_hse06_ev": 1.94, "below_conduction_edge_in_hse06_ev": 3.91}], "u_by_charge_in_hse06_ev": {"−1": 0.03}, "states_in_hse06": [{"charge": "+1", "unpaired_electrons": 1, "carriers": "on or beside the defect", "lowest_of_the_charges_tried_at_fermi_levels": "below 0.59 eV", "formation_energy_in_r2scan_ev": -0.15, "correction_included_in_hse06_ev": 0.24, "bonds_of_the_added_Ti": "O at 1.78, O at 1.82, O at 1.86, O at 2.06, O at 2.17, O at 2.27 Å", "atoms_with_most_spin": [{"atom": "O67", "spin": 0.78, "from_the_added_atom_angstrom": 2.3, "bonds": "Si at 1.68, Ti at 2.27 Å"}, {"atom": "O42", "spin": 0.13, "from_the_added_atom_angstrom": 1.8, "bonds": "Si at 1.61, Ti at 1.82 Å"}], "other_minima": [{"uncorrected_energy_over_this_in_hse06_ev": -0.49, "unpaired_electrons": 1, "carriers": "some trapped elsewhere in the film"}, {"uncorrected_energy_over_this_in_hse06_ev": 0.61, "unpaired_electrons": 1}], "unpaired_electrons_tried_in_either_method": [1], "starts": {"HSE06": 3, "r²SCAN": 14}, "largest_force_ev_per_angstrom": 0.037, "relaxed_positions_of_atoms_that_moved_over_0.15_angstrom": {"Hf4": [6.01, 2.66, 10.09], "Hf5": [11.33, 4.17, 5.33], "Hf7": [7.17, 9.2, 3.5], "Hf8": [7.93, 3.79, 1.17], "Hf10": [8.38, 10.54, 6.15], "Hf12": [3.93, 6.91, 3.44], "Hf13": [0.31, 5.55, 2.48], "Hf15": [1.3, 3.39, 7.77], "Hf16": [8.76, 4.87, 9.15], "O19": [5.0, 11.39, 8.52], "O20": [7.5, 2.71, 5.41], "O21": [7.96, 9.93, 10.49], "O22": [9.78, 3.04, 11.51], "O23": [4.59, 1.28, 2.4], "O25": [8.41, 10.86, 4.18], "O26": [1.27, 10.14, 5.08], "O27": [1.11, 10.77, 7.57], "O29": [8.87, 7.25, 6.08], "O30": [4.36, 6.97, 1.46], "O31": [2.27, 2.89, 10.26], "O34": [10.09, 6.55, 8.27], "O36": [0.58, 4.25, 0.76], "O38": [0.29, 1.85, 8.44], "O39": [9.93, 2.73, 5.33], "O41": [4.49, 1.63, 10.77], "O42": [1.96, 7.01, 7.37], "O45": [0.63, 7.64, 9.65], "O46": [8.86, 2.64, 2.61], "O48": [7.68, 6.32, 8.35], "O49": [2.26, 1.07, 1.03], "O51": [1.49, 5.05, 4.3], "O59": [7.72, 5.46, 4.55], "O60": [9.9, 5.53, 10.59], "O61": [7.43, 4.09, 10.45], "O63": [4.31, 6.23, 8.06], "O64": [8.87, 0.84, 6.3], "O65": [2.18, 8.13, 0.28], "O67": [0.22, 8.31, 6.83], "O68": [2.81, -0.06, 3.52], "O72": [0.71, 10.05, 10.76], "O73": [3.16, 8.98, 3.78], "O74": [6.74, 1.67, 8.61], "O75": [4.9, 3.9, 9.09], "O76": [7.63, 11.01, 8.15], "O79": [8.39, 5.63, 1.62], "O80": [8.61, 7.84, 3.63], "O82": [1.15, 4.91, 9.29], "O83": [11.6, 4.79, 7.28], "O86": [8.72, 8.86, 8.1], "O87": [11.23, 3.69, 3.24], "O88": [8.91, 3.39, 7.75], "O90": [2.72, 9.29, 9.32], "Si92": [8.74, 2.48, 6.45], "Si95": [0.36, 9.92, 6.37], "Si97": [6.33, 0.27, 7.97], "Si98": [2.89, 6.81, 0.84], "Si99": [8.77, 7.29, 7.66], "Si100": [2.93, 1.44, 10.74], "Si101": [1.78, 4.4, 10.72], "Si105": [8.66, 10.15, 9.1], "Si107": [2.05, 10.16, 3.66], "Ti108": [0.44, 6.55, 8.26]}}, {"charge": "0", "unpaired_electrons": 0, "lowest_of_the_charges_tried_at_fermi_levels": "above 0.59 eV and below 4.73 eV", "formation_energy_in_r2scan_ev": -0.19, "bonds_of_the_added_Ti": "O at 1.80, O at 1.80, O at 1.81, O at 1.94, O at 2.22 Å", "other_minima": [{"uncorrected_energy_over_this_in_hse06_ev": 0.28, "unpaired_electrons": 0}], "unpaired_electrons_tried_in_either_method": [0], "starts": {"HSE06": 3, "r²SCAN": 13}, "largest_force_ev_per_angstrom": 0.039, "relaxed_positions_of_atoms_that_moved_over_0.15_angstrom": {"Hf4": [5.95, 2.62, 10.11], "Hf5": [11.3, 4.2, 5.32], "Hf7": [7.13, 9.25, 3.51], "Hf10": [8.37, 10.59, 6.15], "Hf12": [3.89, 6.94, 3.45], "Hf15": [1.29, 3.55, 7.75], "Hf16": [8.68, 4.94, 9.12], "O19": [4.98, 11.36, 8.53], "O20": [7.5, 2.73, 5.34], "O22": [9.77, 3.04, 11.49], "O23": [4.58, 1.27, 2.43], "O25": [8.39, 10.89, 4.18], "O26": [1.22, 10.17, 5.11], "O27": [1.09, 10.76, 7.61], "O29": [8.81, 7.32, 6.09], "O30": [4.29, 7.05, 1.46], "O33": [10.3, 10.36, 6.33], "O34": [9.99, 6.5, 8.25], "O38": [0.4, 1.92, 8.43], "O42": [2.12, 6.77, 7.47], "O45": [0.53, 7.75, 9.49], "O48": [7.58, 6.4, 8.36], "O51": [1.46, 5.07, 4.25], "O60": [9.72, 5.55, 10.65], "O61": [7.35, 4.08, 10.43], "O64": [8.81, 0.89, 6.32], "O65": [2.02, 8.03, 0.22], "O67": [0.19, 8.35, 6.81], "O68": [2.84, -0.05, 3.63], "O73": [3.13, 8.97, 3.84], "O74": [6.72, 1.66, 8.63], "O76": [7.61, 11.0, 8.14], "O79": [8.31, 5.63, 1.69], "O83": [11.61, 4.93, 7.21], "O85": [8.64, 7.89, 0.28], "O86": [8.76, 8.89, 8.13], "O88": [8.85, 3.44, 7.72], "O90": [2.74, 9.26, 9.36], "Si92": [8.7, 2.52, 6.43], "Si95": [0.29, 9.92, 6.4], "Si97": [6.3, 0.26, 7.98], "Si99": [8.72, 7.33, 7.67], "Si102": [9.31, 6.51, 0.76], "Si105": [8.69, 10.21, 9.1], "Si107": [2.03, 10.17, 3.72], "Ti108": [0.37, 6.93, 7.89]}}, {"charge": "−1", "unpaired_electrons": 1, "carriers": "on or beside the defect", "lowest_of_the_charges_tried_at_fermi_levels": "above 4.73 eV and below 4.75 eV", "formation_energy_in_r2scan_ev": 4.03, "correction_included_in_hse06_ev": 0.1, "bonds_of_the_added_Ti": "O at 1.85, O at 1.90, O at 1.96, O at 2.01, O at 2.43, O at 2.56 Å", "atoms_with_most_spin": [{"atom": "Ti108", "spin": 0.89}], "other_minima": [{"uncorrected_energy_over_this_in_hse06_ev": 0.09, "unpaired_electrons": 1}], "unpaired_electrons_tried_in_either_method": [1], "starts": {"HSE06": 2, "r²SCAN": 11}, "largest_force_ev_per_angstrom": 0.037, "relaxed_positions_of_atoms_that_moved_over_0.15_angstrom": {"Hf4": [5.95, 2.65, 10.1], "Hf5": [11.29, 4.18, 5.3], "Hf7": [7.16, 9.26, 3.52], "Hf10": [8.41, 10.6, 6.15], "Hf12": [3.92, 6.94, 3.45], "Hf15": [1.25, 3.5, 7.72], "Hf16": [8.68, 4.98, 9.09], "O19": [4.99, 11.33, 8.52], "O21": [8.0, 9.95, 10.48], "O22": [9.76, 3.02, 11.46], "O23": [4.6, 1.27, 2.41], "O25": [8.41, 10.9, 4.18], "O26": [1.24, 10.16, 5.15], "O27": [1.11, 10.83, 7.62], "O28": [5.62, 7.94, 3.76], "O29": [8.86, 7.31, 6.07], "O30": [4.35, 6.96, 1.46], "O33": [10.34, 10.43, 6.32], "O34": [9.95, 6.49, 8.31], "O36": [0.53, 4.3, 0.78], "O38": [0.36, 1.91, 8.46], "O41": [4.54, 1.5, 10.82], "O42": [2.06, 6.66, 7.15], "O45": [0.65, 7.69, 9.73], "O48": [7.56, 6.42, 8.31], "O51": [1.46, 5.06, 4.25], "O55": [7.01, 9.59, 1.61], "O58": [4.08, 7.16, 5.55], "O60": [9.67, 5.52, 10.7], "O61": [7.33, 4.11, 10.43], "O64": [8.8, 0.91, 6.31], "O65": [2.21, 8.18, 0.33], "O67": [0.16, 8.42, 6.97], "O68": [2.85, -0.06, 3.62], "O73": [3.13, 8.96, 3.86], "O74": [6.7, 1.66, 8.63], "O76": [7.64, 11.04, 8.15], "O78": [1.25, 2.88, 5.71], "O79": [8.32, 5.62, 1.74], "O82": [1.2, 4.74, 9.33], "O83": [11.44, 4.74, 7.22], "O85": [8.62, 7.88, 0.32], "O86": [8.75, 8.91, 8.08], "O88": [8.77, 3.45, 7.72], "Si92": [8.66, 2.54, 6.42], "Si95": [0.3, 9.89, 6.45], "Si97": [6.3, 0.26, 7.98], "Si99": [8.74, 7.33, 7.65], "Si102": [9.3, 6.5, 0.79], "Si105": [8.7, 10.2, 9.09], "Si107": [2.04, 10.17, 3.76], "Ti108": [0.42, 6.84, 8.1]}}, {"charge": "−2", "unpaired_electrons": 0, "carriers": "on or beside the defect", "lowest_of_the_charges_tried_at_fermi_levels": "above 4.75 eV", "formation_energy_in_r2scan_ev": 7.6, "correction_included_in_hse06_ev": 0.4, "bonds_of_the_added_Ti": "O at 1.80, O at 1.81, O at 1.86, O at 2.01, Si at 2.60 Å", "unpaired_electrons_tried_in_either_method": [0, 2], "starts": {"HSE06": 1, "r²SCAN": 23}, "largest_force_ev_per_angstrom": 0.055, "relaxed_positions_of_atoms_that_moved_over_0.15_angstrom": {"Hf5": [11.19, 4.28, 5.5], "Hf8": [8.08, 3.78, 0.91], "Hf10": [8.39, 10.57, 6.05], "Hf16": [9.12, 4.75, 8.84], "O20": [7.27, 2.63, 5.19], "O22": [10.01, 3.03, 11.45], "O26": [1.17, 10.6, 5.03], "O27": [1.14, 10.72, 7.63], "O33": [10.31, 10.34, 6.4], "O34": [10.29, 6.51, 8.08], "O37": [5.58, 4.55, 6.51], "O38": [0.5, 1.84, 8.55], "O39": [9.68, 2.92, 5.27], "O42": [0.92, 5.49, 6.7], "O45": [0.75, 7.81, 9.27], "O48": [7.87, 6.2, 8.23], "O51": [1.4, 5.04, 4.22], "O60": [9.8, 5.51, 10.56], "O63": [4.16, 6.16, 8.02], "O64": [8.78, 0.89, 6.13], "O67": [0.53, 8.43, 6.4], "O72": [0.72, 10.02, 10.76], "O76": [7.73, 10.88, 8.08], "O79": [8.34, 5.61, 1.58], "O83": [10.65, 3.96, 7.6], "O86": [8.91, 8.76, 8.3], "O88": [8.22, 3.31, 7.63], "Si92": [8.47, 2.52, 6.3], "Si93": [3.27, 7.29, 7.24], "Si94": [1.62, 8.74, 10.24], "Si95": [0.38, 10.04, 6.32], "Si99": [8.93, 7.27, 7.67], "Ti108": [0.69, 7.07, 7.57]}}]}